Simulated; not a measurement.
{"formula": "Ba3Pd2As4", "space_group": "C2/m", "property": "Bader charges", "method": {"name": "r²SCAN+rVV10, with Bader's analysis of the density", "program": "our DFT code", "known_error": "In our tests on over 100 crystals, our DFT code's and VASP's mean charges of an element differed by 0.01 e in the median, and by about 0.3 e at most, in perchlorates, where our DFT code's match a calculation with all the electrons."}, "notes": ["Sites are numbered by element in the order of the structure's list, and are given only where an element's atoms differ by 0.05 e or more.", "A Bader charge is not an oxidation state: in a salt it's usually smaller, and in an alloy it also counts how the atoms share the space.", "Our own script averages the atoms' charges, and gives any maximum of the density on a bond between two like atoms of a non-metal or metalloid to those atoms.", "Electrons between the atoms, as in an electride, count as an atom's unless the density has a maximum there."], "values": {"mean_charges_e": {"Ba": 1.31, "Pd": -0.54, "As": -0.71}, "charges_of_unlike_sites_e": {"As1": -0.76, "As2": -0.66}, "mean_basin_volumes_Å3": {"Ba": 26.5, "Pd": 24.3, "As": 26.7}}, "structure": {"cell": {"a": 12.034, "b": 4.448, "c": 8.836, "beta": 96.34}, "sites": [["Ba", "2a", 0, 0, 0], ["Ba", "4i", 0.3363, 0, 0.3347], ["Pd", "4i", 0.3873, 0, 0.7187], ["As", "4i", 0.0546, 0, 0.3846], ["As", "4i", 0.2831, 0, 0.9422]], "relaxed_in": "r²SCAN+rVV10", "starting_structure": "a calculated one from the Alexandria database"}, "ground_state": {"method": "r²SCAN+rVV10", "program": "our DFT code", "energy_above_hull_meV_per_atom": 0, "magnetic_order": "none"}, "run_times": {"this_property": ["Our DFT code, r²SCAN+rVV10 single point with Bader charges (9 atoms, 384 k-points): 18 s on 16 vCPUs (AMD EPYC)."]}}